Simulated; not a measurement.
{"formula": "Mn2Hf3S8", "space_group": "C2/m", "property": "band gap and magnetic moments under pressure", "method": {"name": "r²SCAN, from cells of slightly less and more volume with the shape and atoms relaxed, at 0 K", "program": "dft", "known_error": "In our tests of r²SCAN on nine mostly stiff crystals without moments, the gap's dE/d ln V was on average 1.0 eV from the measured one and its dE/dP 7 meV per GPa, though a soft crystal's error per GPa can be many times that, and those tests say nothing of a magnet's slopes."}, "notes": ["The slopes leave out spin–orbit coupling, which can change them.", "The remaining notes are on the crystal's structure and ground state.", "r²SCAN can choose the wrong magnetic order, or give one to a crystal that really has none."], "caution": "The crystal's structure or ground state is in some doubt; see the notes after the results.", "values": {"gap_slope_with_pressure_meV_per_GPa": -49.4, "gap_slope_with_log_volume_eV": 2.79, "least_direct_gap_slope_with_log_volume_eV": 2.63, "log_moment_slope_with_log_volume": 0.13, "hydrostatic_bulk_modulus_GPa": 56.4}, "structure": {"cell": {"a": 12.002, "b": 7.289, "c": 6.407, "beta": 95.86}, "sites": [["Mn", "4i", 0.2822, 0, 0.9371], ["Hf", "2a", 0, 0, 0], ["Hf", "4h", 0, 0.254, 0.5], ["S", "4i", 0.1173, 0, 0.3493], ["S", "4i", 0.3813, 0, 0.6271], ["S", "8j", 0.1262, 0.2385, 0.851]], "relaxed_in": "r²SCAN", "starting_structure": "a calculated one from the Alexandria database"}, "ground_state": {"method": "r²SCAN", "program": "dft", "energy_above_hull_meV_per_atom": 40, "band_gap_eV": 0.87, "band_gap_with_spin_orbit_eV": 0.87, "magnetic_order": "antiferromagnetic"}, "notes_on_the_results": {"notes": ["With 2% less and more volume (steps of 0.02 in ln V), and the shape and atoms relaxed, in the same magnetic order, the pressure changes by +1.16 and −1.09 GPa, which is a bulk modulus of 56.4 GPa. Each 1% of volume changes a by 0.57%, b by 0.23% and c by 0.25%, and the angles too.", "The r²SCAN gap changes by −56 meV when squeezed and by +56 meV when stretched, so dE/d ln V is 2.79 eV and dE/dP is −49.4 meV per GPa.", "The least direct gap changes by −53 meV when squeezed and by +52 meV when stretched, so its dE/d ln V is 2.63 eV and its dE/dP is −46.6 meV per GPa.", "The integral of the spin density's size, which is 0.75 μB per atom, changes by −0.26% when squeezed and by +0.24% when stretched, so d ln m/d ln V is 0.13.", "The remaining notes are on the crystal's structure and ground state.", "Without a U, the gap in r²SCAN of a compound with moments on an open d shell can be several times too narrow."]}, "run_times": {"this_property": ["r²SCAN relaxation in a fixed cell, 7 runs (26 atoms, 72 k-points, spin-polarised): from 65 s (3 steps) to 2.0 min (5 steps) on 16 vCPUs (AMD EPYC), summing to 11 min.", "r²SCAN single point with band energies, 3 runs (26 atoms, 72 k-points, bands at 38 k-points, spin-polarised): 40 to 52 s each on 16 vCPUs (AMD EPYC), summing to 2.4 min.", "Together these used 3.7 vCPU-hours."]}}